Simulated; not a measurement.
{"formula": "CdRuF6", "space_group": "R-3", "property": "effective masses", "method": {"name": "r²SCAN without spin–orbit coupling or phonons, as the bare bands' conductivity masses, averaged over each edge's carriers at 300 K", "program": "The DFT code and BoltzTraP2 26.3.1"}, "notes": ["A carrier's mass is the harmonic mean over directions.", "The distance to the next band is the least at one k-point, among the states within 0.1 eV of the edge.", "The masses are averaged over magnetic domains.", "A density-of-states mass is that of one band with both spins which would hold as many carriers.", "The moments are held in their order, which a real crystal may have lost at 300 K. Another order, even of nearly the same energy, can halve or double a heavy mass.", "Coordinates of k are in the reciprocal axes of the conventional cell.", "The remaining notes are on the crystal's structure and ground state.", "r²SCAN can choose the wrong magnetic order, or give one to a crystal that really has none."], "caution": "Some of these results are doubtful; see the notes after them.", "structure": {"cell": {"a": 5.136, "c": 14.68}, "sites": [["Cd", "3a", 0, 0, 0], ["Ru", "3b", 0, 0, 0.5], ["F", "18f", -0.0024, 0.3009, 0.5776]], "relaxed_in": "r²SCAN", "starting_structure": "a calculated one, made by putting other elements into a structure from the Materials Project or the Crystallography Open Database and relaxing it with the learned potential PET-OMat"}, "values": {"electron_mass_mₑ": 10, "electron_masses_by_direction_mₑ": {"in the ab plane": 9.7, "along c": 12}, "electron_density_of_states_mass_mₑ": 7.4, "effective_density_of_conduction_states_at_300_K_per_cm3": 5.1e+20, "conduction_bottom_at": "zone-boundary point k = (0, 0.5, 1)", "distance_to_the_next_conduction_band_of_its_spin_eV": 0.02, "distance_to_the_conduction_bottom_of_the_other_spin_eV": 1.44, "hole_mass_mₑ": 9.5, "hole_masses_by_direction_mₑ": {"in the ab plane": 8.1, "along c": 14}, "hole_density_of_states_mass_mₑ": 6.6, "effective_density_of_valence_states_at_300_K_per_cm3": 4.3e+20, "valence_top_at": "Γ", "distance_to_the_next_valence_band_of_its_spin_eV": "over 3", "distance_to_the_valence_top_of_the_other_spin_eV": 0.72}, "ground_state": {"method": "r²SCAN", "program": "dft", "energy_above_hull_meV_per_atom": 0, "magnetic_order": "ferromagnetic", "kind_of_order_is_decided_in_this_method": false}, "notes_on_the_results": {"notes": ["Holes, whose edge lies at Γ: 8.11 mₑ in the ab plane and 14.2 along c, with a harmonic mean of 9.47. Their density-of-states mass, that of one band with both spins which would hold as many carriers as all their valleys do, is 6.60 mₑ. At the edge's own wavevector, the next band of its spin lies 3.47 eV lower. Among the states within 0.1 eV of the edge, that vertical distance falls to about 3.19 eV. The other spin's edge lies about 0.72 eV lower.", "The gap of these bands, 0.54 eV, is well under HSE06's, 2.32, so their edges may be other states than the real ones, or have other shapes.", "The remaining notes are on the crystal's structure and ground state.", "The magnetic order is undecided, since the lowest states are too close to rank with confidence.", "A distortion to a lower symmetry strains the crystal by up to 1.1% and shifts atoms by up to 0.03 Å, which is averaged out in the structure that is given.", "Without a U, the gap in r²SCAN of a compound with moments on an open d shell can be several times too narrow.", "The ground state leaves out spin–orbit coupling, which is strong on Ru, and can change or remove the moments, and with them the order and any gap."], "on_the_method": {"known_error": "We have no test on magnets or on bands as narrow as its electrons' and holes', whose masses depend strongly on the functional, and whose real carriers often hop as small polarons."}}, "run_times": {"this_property": ["r²SCAN single point with band energies, 4 runs (8 atoms, 392 k-points, spin-polarised): from 16 s (bands at 226 k-points) to 25 s (bands at 320 k-points) on 16 vCPUs (AMD EPYC), summing to 87 s.", "BoltzTraP2, band interpolation and Boltzmann transport (8 atoms, 3 bands, 488 irreducible k-points): 6 s on 4 vCPUs (Intel Xeon).", "Together these used 24 vCPU-minutes."]}}